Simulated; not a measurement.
{"series": "Responses to fields and strains: Wurtzites with 4 Mg on cation sites, in a cell of 48 formula units, stress-free", "what_changes": "the host", "about": "These values are gathered from the members' own records, and the series may have further members that aren't given here. A pair of members is compared in the methods that have both. The methods disagree on it if two put it in opposite orders, each by more than any stated margin, and it's otherwise too close to tell if one is within that margin. Signs are counted likewise. A percentage is null where the mean size is within the margin. Agreement between methods doesn't show that they're right.", "quantities": [{"quantity": "the wurtzite phase's static permittivity along c", "methods_and_checks": [{"for": ["ZnO"], "about": "DFT, for one domain at 0 K, from structures that the learned potential PET-MAD proposed. Each functional has its own relaxations. Against measurements, the static permittivity of stress-free cells in r²SCAN+rVV10 had errors of +12 to +18% (2 values) in ZnO and its alloys."}, {"for": ["BeO", "ZnS"], "about": "DFT, for one domain at 0 K, from structures that the learned potential PET-MAD proposed. Each functional has its own relaxations. This quantity wasn't checked against measurements in BeO or ZnS."}], "members": [{"member": "ZnO", "r²SCAN+rVV10": 9.14, "r²SCAN": 9.27, "PBEsol": 10.28, "LDA": 9.6, "HSE06": 8.78}, {"member": "BeO", "r²SCAN+rVV10": 7.97, "r²SCAN": 8.05, "PBEsol": 8.21, "LDA": 7.82, "HSE06": 8.0}, {"member": "ZnS", "r²SCAN+rVV10": 8.48, "r²SCAN": 8.59, "PBEsol": 9.04, "LDA": 8.84, "HSE06": 8.47}], "agreement": {"margin": 0.05, "all methods": {"on_each_member's_sign": {"agree": 3, "disagree": 0}, "on_each_pair's_order": {"agree": 3, "disagree": 0}}, "r²SCAN against r²SCAN+rVV10": {"on_each_member's_sign": {"agree": 3, "disagree": 0}, "on_each_pair's_order": {"agree": 3, "disagree": 0}, "mean_difference": 0.107, "mean_absolute_difference_as_percent_of_the_mean_size": 1.3, "mean_absolute_difference_in_changes_between_members_as_percent_of_their_mean_size": 4.3}, "PBEsol against r²SCAN+rVV10": {"on_each_member's_sign": {"agree": 3, "disagree": 0}, "on_each_pair's_order": {"agree": 3, "disagree": 0}, "mean_difference": 0.647, "mean_absolute_difference_as_percent_of_the_mean_size": 7.6, "mean_absolute_difference_in_changes_between_members_as_percent_of_their_mean_size": 76.9}, "LDA against r²SCAN+rVV10": {"on_each_member's_sign": {"agree": 3, "disagree": 0}, "on_each_pair's_order": {"agree": 3, "disagree": 0}, "mean_difference": 0.223, "mean_absolute_difference_as_percent_of_the_mean_size": 3.8, "mean_absolute_difference_in_changes_between_members_as_percent_of_their_mean_size": 52.1}, "HSE06 against r²SCAN+rVV10": {"on_each_member's_sign": {"agree": 3, "disagree": 0}, "on_each_pair's_order": {"agree": 3, "disagree": 0}, "mean_difference": -0.113, "mean_absolute_difference_as_percent_of_the_mean_size": 1.6, "mean_absolute_difference_in_changes_between_members_as_percent_of_their_mean_size": 33.3}}}, {"quantity": "the wurtzite phase's e33, in C/m²", "methods_and_checks": [{"for": ["ZnO"], "about": "DFT, for one domain at 0 K, from structures that the learned potential PET-MAD proposed. Each functional has its own relaxations. Against measurements, the constants e of stress-free cells in r²SCAN+rVV10 had errors of +9 to +43% (3 values) in ZnO and its alloys."}, {"for": ["BeO", "ZnS"], "about": "DFT, for one domain at 0 K, from structures that the learned potential PET-MAD proposed. Each functional has its own relaxations. This quantity wasn't checked against measurements in BeO or ZnS."}], "members": [{"member": "ZnO", "r²SCAN+rVV10": 1.35, "r²SCAN": 1.29, "PBEsol": 1.27, "LDA": 1.34, "HSE06": 1.2}, {"member": "BeO", "r²SCAN+rVV10": 0.72, "r²SCAN": 0.67, "PBEsol": 0.77, "LDA": 0.87, "HSE06": 0.66}, {"member": "ZnS", "r²SCAN+rVV10": 0.25, "r²SCAN": 0.21, "PBEsol": 0.22, "LDA": 0.24, "HSE06": 0.2}], "agreement": {"margin": 0.015, "all methods": {"on_each_member's_sign": {"agree": 3, "disagree": 0}, "on_each_pair's_order": {"agree": 3, "disagree": 0}}, "r²SCAN against r²SCAN+rVV10": {"on_each_member's_sign": {"agree": 3, "disagree": 0}, "on_each_pair's_order": {"agree": 3, "disagree": 0}, "mean_difference": -0.05, "mean_absolute_difference_as_percent_of_the_mean_size": 6.5, "mean_absolute_difference_in_changes_between_members_as_percent_of_their_mean_size": 1.8}, "PBEsol against r²SCAN+rVV10": {"on_each_member's_sign": {"agree": 3, "disagree": 0}, "on_each_pair's_order": {"agree": 3, "disagree": 0}, "mean_difference": -0.02, "mean_absolute_difference_as_percent_of_the_mean_size": 6.9, "mean_absolute_difference_in_changes_between_members_as_percent_of_their_mean_size": 11.8}, "LDA against r²SCAN+rVV10": {"on_each_member's_sign": {"agree": 3, "disagree": 0}, "on_each_pair's_order": {"agree": 3, "disagree": 0}, "mean_difference": 0.0433, "mean_absolute_difference_as_percent_of_the_mean_size": 7.3, "mean_absolute_difference_in_changes_between_members_as_percent_of_their_mean_size": 14.5}, "HSE06 against r²SCAN+rVV10": {"on_each_member's_sign": {"agree": 3, "disagree": 0}, "on_each_pair's_order": {"agree": 3, "disagree": 0}, "mean_difference": -0.0867, "mean_absolute_difference_as_percent_of_the_mean_size": 11.2, "mean_absolute_difference_in_changes_between_members_as_percent_of_their_mean_size": 9.1}}}, {"quantity": "the wurtzite phase's d33 with its plane clamped, in pm/V", "methods_and_checks": [{"for": ["ZnO"], "about": "DFT, for one domain at 0 K, from structures that the learned potential PET-MAD proposed. Each functional has its own relaxations. Against measurements, the constants d of stress-free cells in r²SCAN+rVV10 had errors of +71 to +122% (2 values) in ZnO and its alloys."}, {"for": ["BeO", "ZnS"], "about": "DFT, for one domain at 0 K, from structures that the learned potential PET-MAD proposed. Each functional has its own relaxations. This quantity wasn't checked against measurements in BeO or ZnS."}], "members": [{"member": "ZnO", "r²SCAN+rVV10": 6.22, "r²SCAN": 5.97, "PBEsol": 6.04, "LDA": 5.79, "HSE06": 5.58}, {"member": "BeO", "r²SCAN+rVV10": 1.73, "r²SCAN": 1.61, "PBEsol": 1.96, "LDA": 2.07, "HSE06": 1.59}, {"member": "ZnS", "r²SCAN+rVV10": 1.71, "r²SCAN": 1.44, "PBEsol": 1.55, "LDA": 1.57, "HSE06": 1.45}], "agreement": {"margin": 0.05, "all methods": {"on_each_member's_sign": {"agree": 3, "disagree": 0}, "on_each_pair's_order": {"agree": 2, "disagree": 0, "too_close_to_tell": 1}}, "r²SCAN against r²SCAN+rVV10": {"on_each_member's_sign": {"agree": 3, "disagree": 0}, "on_each_pair's_order": {"agree": 2, "disagree": 0, "too_close_to_tell": 1}, "mean_difference": -0.213, "mean_absolute_difference_as_percent_of_the_mean_size": 6.6, "mean_absolute_difference_in_changes_between_members_as_percent_of_their_mean_size": 3.3}, "PBEsol against r²SCAN+rVV10": {"on_each_member's_sign": {"agree": 3, "disagree": 0}, "on_each_pair's_order": {"agree": 2, "disagree": 0, "too_close_to_tell": 1}, "mean_difference": -0.0367, "mean_absolute_difference_as_percent_of_the_mean_size": 5.9, "mean_absolute_difference_in_changes_between_members_as_percent_of_their_mean_size": 9.1}, "LDA against r²SCAN+rVV10": {"on_each_member's_sign": {"agree": 3, "disagree": 0}, "on_each_pair's_order": {"agree": 2, "disagree": 0, "too_close_to_tell": 1}, "mean_difference": -0.0767, "mean_absolute_difference_as_percent_of_the_mean_size": 9.4, "mean_absolute_difference_in_changes_between_members_as_percent_of_their_mean_size": 17.1}, "HSE06 against r²SCAN+rVV10": {"on_each_member's_sign": {"agree": 3, "disagree": 0}, "on_each_pair's_order": {"agree": 2, "disagree": 0, "too_close_to_tell": 1}, "mean_difference": -0.347, "mean_absolute_difference_as_percent_of_the_mean_size": 10.8, "mean_absolute_difference_in_changes_between_members_as_percent_of_their_mean_size": 11.1}}}, {"quantity": "the wurtzite phase's thickness coupling kt², in %", "methods_and_checks": [{"for": ["ZnO"], "about": "DFT, for one domain at 0 K, from structures that the learned potential PET-MAD proposed. Each functional has its own relaxations. This quantity wasn't checked against measurements in ZnO."}, {"for": ["BeO", "ZnS"], "about": "DFT, for one domain at 0 K, from structures that the learned potential PET-MAD proposed. Each functional has its own relaxations. This quantity wasn't checked against measurements in BeO or ZnS."}], "members": [{"member": "ZnO", "r²SCAN+rVV10": 9.4, "r²SCAN": 8.6, "PBEsol": 7.8, "LDA": 8.4, "HSE06": 7.9}, {"member": "BeO", "r²SCAN+rVV10": 1.7, "r²SCAN": 1.5, "PBEsol": 2.0, "LDA": 2.5, "HSE06": 1.5}, {"member": "ZnS", "r²SCAN+rVV10": 0.6, "r²SCAN": 0.4, "PBEsol": 0.4, "LDA": 0.5, "HSE06": 0.4}], "agreement": {"margin": 0.15, "all methods": {"on_each_member's_sign": {"agree": 3, "disagree": 0}, "on_each_pair's_order": {"agree": 3, "disagree": 0}}, "r²SCAN against r²SCAN+rVV10": {"on_each_member's_sign": {"agree": 3, "disagree": 0}, "on_each_pair's_order": {"agree": 3, "disagree": 0}, "mean_difference": -0.4, "mean_absolute_difference_as_percent_of_the_mean_size": 10.3, "mean_absolute_difference_in_changes_between_members_as_percent_of_their_mean_size": 6.8}, "PBEsol against r²SCAN+rVV10": {"on_each_member's_sign": {"agree": 3, "disagree": 0}, "on_each_pair's_order": {"agree": 3, "disagree": 0}, "mean_difference": -0.5, "mean_absolute_difference_as_percent_of_the_mean_size": 17.9, "mean_absolute_difference_in_changes_between_members_as_percent_of_their_mean_size": 21.6}, "LDA against r²SCAN+rVV10": {"on_each_member's_sign": {"agree": 3, "disagree": 0}, "on_each_pair's_order": {"agree": 3, "disagree": 0}, "mean_difference": -0.1, "mean_absolute_difference_as_percent_of_the_mean_size": 16.2, "mean_absolute_difference_in_changes_between_members_as_percent_of_their_mean_size": 20.5}, "HSE06 against r²SCAN+rVV10": {"on_each_member's_sign": {"agree": 3, "disagree": 0}, "on_each_pair's_order": {"agree": 3, "disagree": 0}, "mean_difference": -0.633, "mean_absolute_difference_as_percent_of_the_mean_size": 16.2, "mean_absolute_difference_in_changes_between_members_as_percent_of_their_mean_size": 14.8}}}, {"quantity": "the wurtzite phase's C33, in GPa", "methods_and_checks": [{"for": ["ZnO"], "about": "DFT, for one domain at 0 K, from structures that the learned potential PET-MAD proposed. Each functional has its own relaxations. Against measurements, the stiffness of stress-free cells in r²SCAN+rVV10 had errors of −19 to +14% (5 values) in ZnO and its alloys."}, {"for": ["BeO", "ZnS"], "about": "DFT, for one domain at 0 K, from structures that the learned potential PET-MAD proposed. Each functional has its own relaxations. This quantity wasn't checked against measurements in BeO or ZnS."}], "members": [{"member": "ZnO", "r²SCAN+rVV10": 217.0, "r²SCAN": 216.0, "PBEsol": 210.0, "LDA": 231.0, "HSE06": 214.0}, {"member": "BeO", "r²SCAN+rVV10": 418.0, "r²SCAN": 415.0, "PBEsol": 395.0, "LDA": 420.0, "HSE06": 417.0}, {"member": "ZnS", "r²SCAN+rVV10": 148.0, "r²SCAN": 145.0, "PBEsol": 142.0, "LDA": 155.0, "HSE06": 137.0}], "agreement": {"margin": 1.5, "all methods": {"on_each_member's_sign": {"agree": 3, "disagree": 0}, "on_each_pair's_order": {"agree": 3, "disagree": 0}}, "r²SCAN against r²SCAN+rVV10": {"on_each_member's_sign": {"agree": 3, "disagree": 0}, "on_each_pair's_order": {"agree": 3, "disagree": 0}, "mean_difference": -2.33, "mean_absolute_difference_as_percent_of_the_mean_size": 0.9, "mean_absolute_difference_in_changes_between_members_as_percent_of_their_mean_size": 0.7}, "PBEsol against r²SCAN+rVV10": {"on_each_member's_sign": {"agree": 3, "disagree": 0}, "on_each_pair's_order": {"agree": 3, "disagree": 0}, "mean_difference": -12.0, "mean_absolute_difference_as_percent_of_the_mean_size": 4.6, "mean_absolute_difference_in_changes_between_members_as_percent_of_their_mean_size": 6.3}, "LDA against r²SCAN+rVV10": {"on_each_member's_sign": {"agree": 3, "disagree": 0}, "on_each_pair's_order": {"agree": 3, "disagree": 0}, "mean_difference": 7.67, "mean_absolute_difference_as_percent_of_the_mean_size": 2.9, "mean_absolute_difference_in_changes_between_members_as_percent_of_their_mean_size": 4.4}, "HSE06 against r²SCAN+rVV10": {"on_each_member's_sign": {"agree": 3, "disagree": 0}, "on_each_pair's_order": {"agree": 3, "disagree": 0}, "mean_difference": -5.0, "mean_absolute_difference_as_percent_of_the_mean_size": 1.9, "mean_absolute_difference_in_changes_between_members_as_percent_of_their_mean_size": 3.7}}}]}